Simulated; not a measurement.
{"formula": "Li2NpCl6", "space_group": "P4_2/mnm", "property": "relaxed structure and formation energy", "method": {"name": "r²SCAN+U (U = 1 eV on Np)", "program": "dft", "known_error": "On 18 oxides and halides of Np and Pu in our tests, each left out of the fit of its elements' energies, it missed measured formation enthalpies by 0.04 eV per atom on average, but, partly against estimated enthalpies, it put some halides 0.05 to 0.27 too low."}, "notes": ["A learned potential took the relaxation's first steps, and DFT finished it. No distortion of lower symmetry was looked for, except any that an order of spins or orbitals brings, so the crystal may be unstable against one.", "The values with spin–orbit coupling rest on a further run, with no atom moved and the spins started along c. All the others leave it out.", "The hull is built from a list of measured and predicted phases of these elements, in the same method. Most of those were relaxed by a learned potential and then loosely by DFT, which in a few left the potential's cell as it was.", "The energies of the metals with a U, and of O₂, F₂ and Cl₂, each have a shift that is fitted to measured formation enthalpies.", "In our tests on halides, partly against estimated enthalpies, the method favoured trivalent Np too much, by up to 0.25 eV per atom, which bears on the energy above the hull.", "A label such as Cl1 counts that element's sites, in the structure's order.", "The formation energy is relative to bcc Li, Np's fitted energy and Cl₂'s fitted energy.", "The moments on neptunium are the spins alone, without the orbital moment, which opposes the spin and is usually as large or larger. The real moments on neptunium, and their order, may be quite different, or they may vanish.", "Neptunium has no stable isotope, so this crystal is radioactive.", "Its gap is called direct or indirect in the zone of the magnetic cell, which is twice as large as the crystal's primitive cell and folds its bands.", "The formation energy isn't corrected for spin–orbit coupling.", "In our tests on NpO₂ and PuO₂, the gap in r²SCAN+U was 0.9 to 1.4 eV too narrow (against the measured gaps in McCleskey et al., J. Appl. Phys. 113, 013515, 2013).", "r²SCAN+U can choose the wrong magnetic order, or give one to a crystal that really has none."], "caution": "Some of these results are doubtful; see the notes after them.", "values": {"formation_energy_eV_per_atom": -2.077, "energy_above_hull_meV_per_atom": 0, "band_gap_eV": 2.31, "gap_is_direct": false, "least_direct_gap_eV": 2.33, "density_g_per_cm3": 3.52, "volume_Å3_per_atom": 24.32, "magnetic_order": "antiferromagnetic", "kind_of_order_is_decided_in_this_method": false, "net_moment_μB_per_formula_unit": 0.0, "band_gap_with_spin_orbit_eV": 2.23, "dimensions_of_bonding": 3, "is_polar": false, "nearest_neighbours_Å": {"Li–Cl": 2.58, "Np–Cl": 2.61}, "neighbours": {"Li": "6 Cl (4 at 2.58 and 2 at 2.61 Å) [LiCl₆ octahedron, angles 84 to 95°]", "Np": "6 Cl (4 at 2.61 and 2 at 2.63 Å) [NpCl₆ octahedron, angles 84 to 96°]", "Cl1": "2 Li at 2.58 Å and 1 Np at 2.63 Å", "Cl2": "2 Li at 2.58 and 2.61 Å and 1 Np at 2.61 Å"}, "shortest_distances_of_other_pairs_Å": {"Li–Li": 3.83, "Li–Np": 3.84}, "lowest_mixture_of_other_formulas": [{"formula": "NpCl4", "space_group": "C2/m", "share_of_atoms": 0.556, "formation_energy_eV_per_atom": -2.055, "structure_is_by_analogy": true}, {"formula": "LiCl", "space_group": "Fm-3m", "share_of_atoms": 0.444, "formation_energy_eV_per_atom": -2.059, "structure_is_from": "the Materials Project"}], "energy_above_that_mixture_meV_per_atom": -21}, "structure": {"cell": {"a": 6.169, "c": 11.502}, "sites": [["Li", "4e", 0, 0, 0.3336], ["Np", "2a", 0, 0, 0], ["Cl", "4f", 0.3017, 0.3017, 0], ["Cl", "8j", 0.2997, 0.2997, 0.331]], "relaxed_in": "r²SCAN+U (U = 1 eV on Np)", "before_relaxation": {"source": "a calculated one from the Alexandria database", "space_group": "P4_2/mnm", "cell": {"a": 6.232, "c": 11.582}, "sites": [["Li", "4e", 0, 0, 0.3336], ["Np", "2a", 0, 0, 0], ["Cl", "4f", 0.2996, 0.2996, 0], ["Cl", "8j", 0.3018, 0.3018, 0.3322]]}}, "notes_on_the_results": {"notes": ["The lowest orders that were compared lie within 1 meV per magnetic atom of each other, so in this method the crystal would order only below about 10 K, if at all, unless other pairs of spins couple more strongly.", "Through its 6 Cl, Li shares edges with 1 Li and 1 Np, and corners with 4 Li (Li–Cl–Li 133°) and 4 Np. Through its 6 Cl, Np shares edges with 2 Li, and corners with 8 Li.", "The NpCl₄ in the mixture lies 8 meV per atom below a measured form, which is in space group I4_1/amd (COD 4031207).", "Another structure of this formula, one built by analogy with a form of Li₂UCl₆, in space group P-31m, lies 5 meV per atom above the crystal, which counts as a tie, and its volume is about 4% smaller.", "The magnetic order is undecided, since the lowest states are too close to rank with confidence.", "The gap depends on the order: in r²SCAN+U and on the same k-points, another state, with a net moment of 3.0 μB per formula unit, has a gap that is 0.07 eV narrower.", "Occupations of the f shells' natural orbitals, out of 1 for each spin, with U = 1 eV on Np: Np, majority 1.00 × 3, 0.15, 0.14 × 2, 0.00 and minority 0.10, 0.09 × 2, 0.03 × 3, 0.00. These 5f orbitals are found without spin–orbit coupling, which would mix them, so the real states are combinations of them.", "The electrons with a U may settle in several states, and this is the lowest that a search found in this cell."]}, "run_times": {"relaxation_and_ground_state": ["The learned potential PET-OMat, first guess at the structure, which DFT may not use (18 atoms): 9 s on 4 vCPUs (Intel Xeon).", "r²SCAN+U single point, 8 runs: from 18 s (18 atoms, 16 k-points, light settings) to 2.5 min (18 atoms, 32 k-points, spin-polarised) on 4 vCPUs (Intel Xeon), summing to 8.1 min.", "r²SCAN+U single point, 7 runs (spin-polarised): from 25 s (18 atoms, 128 k-points) to 1.7 min (36 atoms, 64 k-points) on 16 vCPUs, summing to 5.6 min.", "r²SCAN+U search for the lowest filling of the orbitals, 2 runs (spin-polarised, light settings): 48 s (36 atoms, 4 k-points) and 7.5 min (18 atoms, 8 k-points) on 4 vCPUs (Intel Xeon).", "r²SCAN+U relaxation (18 atoms, 32 k-points, spin-polarised, 6 steps): 86 s on 16 vCPUs (AMD EPYC).", "r²SCAN+U single point with band energies, 3 runs (36 atoms, spin-polarised): from 70 s (8 k-points, bands at 12 k-points) to 5.3 min (64 k-points, bands at 50 k-points) on 16 vCPUs, summing to 9.3 min.", "r²SCAN+U+SOC single point with band energies (36 atoms, 8 k-points, bands at 12 k-points): 12 min on 16 vCPUs (Intel Xeon).", "Together these used 8.8 vCPU-hours."]}}